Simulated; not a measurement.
{"formula": "Na4UO5", "space_group": "I4/m", "property": "infrared spectrum", "method": {"name": "r²SCAN, from the harmonic vibrations at Γ and the Born charges", "program": "dft", "known_error": "In our tests of r²SCAN on 200 measured infrared and Raman lines of 41 crystals, half of the frequencies were within 1.6% and nine in ten within 7%, soft ones worst, but no intensity was compared with a measurement."}, "notes": ["By symmetry, the optical modes are 4Ag + 4Bg + 2Eg, seen in Raman spectra alone; 3Au + 5Eu, seen in infrared spectra alone; and 2Bu, seen in neither.", "Only a few kinds of bond are examined in naming a mode's motion, so it may also stretch others.", "The lines are at their harmonic, transverse frequencies. Stability away from Γ wasn't calculated. Intensities are areas, averaged over directions and for a mole of the formula as it's written. A relative one has the largest as 100, and is null where symmetry forbids the line. Brackets give the direction of the field that is absorbed. Only the main shares of the kinetic energy are given.", "In our test on UO₂F₂, two programs' U–O stretches differed by 5 to 7%.", "The values leave out spin–orbit coupling.", "The remaining notes are on the crystal's structure and ground state.", "Where empty 5f levels set the gap, that in r²SCAN can be far narrower than a hybrid functional's, and we haven't tested it against measurement.", "With spin–orbit coupling a gap in r²SCAN is usually too narrow, so it needn't be nearer the real one than the gap without."], "caution": "Some of these results are doubtful; see the notes after them.", "values": {"infrared_active_lines": 8, "strongest_line_cm-1": 544, "its_intensity_km_per_mol": 2492, "total_intensity_km_per_mol": 5529, "highest_polar_longitudinal_frequency_cm-1": 688, "lines": [{"frequency_cm-1": 119, "symmetry": "Eu (⊥ c)", "relative_intensity": 11, "raman_active": false, "kinetic_energy": "Na 86%"}, {"frequency_cm-1": 152, "symmetry": "Ag", "relative_intensity": null, "raman_active": true, "kinetic_energy": "Na 96%"}, {"frequency_cm-1": 163, "symmetry": "Bg", "relative_intensity": null, "raman_active": true, "kinetic_energy": "Na 96%"}, {"frequency_cm-1": 188, "symmetry": "Au (∥ c)", "relative_intensity": 2, "raman_active": false, "kinetic_energy": "Na 50%, U 39%"}, {"frequency_cm-1": 221, "symmetry": "Bu", "relative_intensity": null, "raman_active": false, "kinetic_energy": "Na 73%, O 27%"}, {"frequency_cm-1": 221, "symmetry": "Eg", "relative_intensity": null, "raman_active": true, "kinetic_energy": "Na 81%, O 19%"}, {"frequency_cm-1": 229, "symmetry": "Ag", "relative_intensity": null, "raman_active": true, "kinetic_energy": "O 65%, Na 35%"}, {"frequency_cm-1": 245, "symmetry": "Bg", "relative_intensity": null, "raman_active": true, "kinetic_energy": "Na 98%"}, {"frequency_cm-1": 257, "symmetry": "Eu (⊥ c)", "relative_intensity": 7, "raman_active": false, "kinetic_energy": "Na 80%"}, {"frequency_cm-1": 281, "symmetry": "Ag", "relative_intensity": null, "raman_active": true, "kinetic_energy": "Na 68%, O 32%"}, {"frequency_cm-1": 307, "symmetry": "Eu (⊥ c)", "relative_intensity": 3, "raman_active": false, "kinetic_energy": "O 95%"}, {"frequency_cm-1": 309, "symmetry": "Au (∥ c)", "relative_intensity": 80, "raman_active": false, "kinetic_energy": "O 80%, Na 18%", "motion": "stretches U–O"}, {"frequency_cm-1": 330, "symmetry": "Bu", "relative_intensity": null, "raman_active": false, "kinetic_energy": "O 73%, Na 27%"}, {"frequency_cm-1": 336, "symmetry": "Eg", "relative_intensity": null, "raman_active": true, "kinetic_energy": "O 81%, Na 19%"}, {"frequency_cm-1": 341, "symmetry": "Eu (⊥ c)", "relative_intensity": 18, "raman_active": false, "kinetic_energy": "O 88%"}, {"frequency_cm-1": 351, "symmetry": "Au (∥ c)", "relative_intensity": 0, "raman_active": false, "kinetic_energy": "O 90%", "motion": "stretches U–O"}, {"frequency_cm-1": 375, "symmetry": "Bg", "relative_intensity": null, "raman_active": true, "kinetic_energy": "O 98%"}, {"frequency_cm-1": 450, "symmetry": "Bg", "relative_intensity": null, "raman_active": true, "kinetic_energy": "O 96%", "motion": "stretches U–O"}, {"frequency_cm-1": 544, "symmetry": "Eu (⊥ c)", "relative_intensity": 100, "raman_active": false, "kinetic_energy": "O 87%", "motion": "stretches U–O"}, {"frequency_cm-1": 676, "symmetry": "Ag", "relative_intensity": null, "raman_active": true, "kinetic_energy": "O 100%", "motion": "stretches U–O"}]}, "structure": {"cell": {"a": 7.487, "c": 4.633}, "sites": [["Na", "8h", 0.1953, 0.4045, 0], ["U", "2a", 0, 0, 0], ["O", "2b", 0, 0, 0.5], ["O", "8h", 0.0795, 0.7418, 0]], "relaxed_in": "r²SCAN", "starting_structure": "a calculated one from the Materials Project"}, "ground_state": {"method": "r²SCAN", "program": "dft", "energy_above_hull_meV_per_atom": 0, "magnetic_order": "none"}, "notes_on_the_results": {"notes": ["The second strongest line, at 309 cm⁻¹, is 80% as strong as the strongest, so a small error could make them change places.", "The Born charges, as means over directions and each element's atoms, are 1.06 for Na, 5.18 for U and −1.88 for O. A line's dipole needn't follow from the mean Born charges, since their principal values run from −4.93 to −0.97 for O.", "The remaining notes are on the crystal's structure and ground state.", "An estimate puts this formula's other structure higher. It rests on a stored DFT result in the DFT code's r²SCAN."]}, "run_times": {"this_property": ["r²SCAN DFPT Γ-point phonons, permittivity and Born charges with their ground state (10 atoms, 108 k-points, 288-point k-mesh for the field's response in a reduced basis, 720-point k-mesh for the sum of the electric susceptibility): 2.3 min on 16 vCPUs (AMD EPYC)."]}}